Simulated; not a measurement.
{"formula": "ScMo2O6", "space_group": "P2_1", "property": "band gap and magnetic moments under pressure", "method": {"name": "r²SCAN+U (U = 2.7 eV on Mo), from cells of slightly less and more volume with the shape and atoms relaxed, at 0 K", "program": "dft", "known_error": "In our tests of r²SCAN on nine mostly stiff crystals without moments, the gap's dE/d ln V was on average 1.0 eV from the measured one and its dE/dP 7 meV per GPa, though a soft crystal's error per GPa can be many times that, and those tests say nothing of a magnet's slopes."}, "notes": ["The remaining notes are on the crystal's structure and ground state.", "The gap in r²SCAN+U may be too narrow, but a U on Mo or W can also open a gap in a crystal that is really a metal.", "r²SCAN+U can choose the wrong magnetic order, or give one to a crystal that really has none.", "With a U, an order of the d orbitals can distort a crystal far more than it really does."], "caution": "The crystal's structure or ground state is in some doubt; see the notes after the results.", "structure": {"cell": {"a": 5.673, "b": 4.685, "c": 7.884, "beta": 92.06}, "sites": [["Sc", "2a", 0.2471, 0, 0.4994], ["Mo", "2a", 0.0832, 0.512, 0.8347], ["Mo", "2a", 0.425, 0.5086, 0.1751], ["O", "2a", 0.0547, 0.6817, 0.6106], ["O", "2a", 0.1237, 0.3132, 0.0638], ["O", "2a", 0.2161, 0.7904, 0.2497], ["O", "2a", 0.2885, 0.201, 0.7392], ["O", "2a", 0.3945, 0.7162, 0.9367], ["O", "2a", 0.4472, 0.3162, 0.3897]], "relaxed_in": "r²SCAN+U (U = 2.7 eV on Mo)", "starting_structure": "a calculated one from the Open Quantum Materials Database"}, "values": {"gap_slope_with_pressure_meV_per_GPa": -11.9, "gap_slope_with_log_volume_eV": 2.55, "least_direct_gap_slope_with_log_volume_eV": 2.97, "log_moment_slope_with_log_volume": 0.34, "hydrostatic_bulk_modulus_GPa": 214}, "ground_state": {"method": "r²SCAN+U", "program": "dft", "energy_above_hull_meV_per_atom": 33, "band_gap_eV": 0.92, "magnetic_order": "antiferromagnetic"}, "notes_on_the_results": {"notes": ["With 2% less and more volume (steps of 0.02 in ln V), and the shape and atoms relaxed, in the same magnetic order, the pressure changes by +4.48 and −4.08 GPa, which is a bulk modulus of 214 GPa. Each 1% of volume changes a by 0.34%, b by 0.36% and c by 0.30%, and the angles too.", "The r²SCAN+U gap changes by −52 meV when squeezed and by +50 meV when stretched, so dE/d ln V is 2.55 eV and dE/dP is −11.9 meV per GPa.", "The least direct gap changes by −56 meV when squeezed and by +62 meV when stretched, so its dE/d ln V is 2.97 eV and its dE/dP is −13.9 meV per GPa.", "The integral of the spin density's size, which is 0.37 μB per atom, changes by −0.67% when squeezed and by +0.71% when stretched, so d ln m/d ln V is 0.34.", "The remaining notes are on the crystal's structure and ground state.", "The crystal's relaxation began in space group P2_1/c with 18 atoms in the primitive cell, and didn't keep that symmetry.", "A U works against bonds between atoms of Mo or W, and favours moments in their place. In this crystal, atoms of Mo or W have moments, and their polyhedra share edges or faces. Not all such neighbours really bond. But if these do, their moments, their couplings and the gap may be false, and a form with shorter bonds may be more stable. An oxide may also seem much more stable than it is: of 36 with such moments, the U lowered the energy above the hull in 28, and by over 100 meV per atom in 11."]}, "run_times": {"this_property": ["r²SCAN+U relaxation in a fixed cell, 7 runs (36 atoms, 100 k-points, spin-polarised): from 44 s (1 step) to 3.4 min (9 steps) on 16 vCPUs (AMD EPYC), summing to 15 min.", "r²SCAN+U single point with band energies, 3 runs (36 atoms, 100 k-points, bands at 55 k-points, spin-polarised): 60 to 80 s each on 16 vCPUs (AMD EPYC), summing to 3.6 min.", "Together these used 5.1 vCPU-hours."]}}